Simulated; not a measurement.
{"formula": "LaRh2As2", "space_group": "P4/nmm", "property": "orbital make-up of the electronic states", "method": {"name": "r²SCAN, with Löwdin's projections of the states", "program": "our DFT code", "known_error": "In our tests on 61 crystals, our DFT code and VASP agreed within 0.05 eV on a centre and 1 point on a share nine times in ten, but another choice of orbitals often changes a share by 10 to 60% of itself, and typically moves a centre by 0.1 eV, or by 0.3 for an early metal's d and 0.7 for a metal's p."}, "notes": ["Our DFT code projects the states on free atoms' orbitals, made orthogonal by Löwdin's method, and our own script averages over energy, so counts and shares are approximate.", "A shell's centre is the mean energy of the middle 80% of its filled states, over all its element's atoms, and its marks are the means around their 10% and 90% points. Its count includes its share of the bonds, so a formally empty shell has one too.", "Energies are from the Fermi level, and states are counted down to −12 eV, or −17 for La 5d, As 4s and As 4p. A shell may have gaps between its marks, so its centre is a mean and needn't be a level. Weight in a distant band can pull a mark far out, and the centre too.", "Densities of states are of both spins, and are converged to about 5%, except beside narrow peaks and in dips. Those at the Fermi level are averaged over about 0.1 eV, so beside a steep edge they take in its tail.", "The rest of the states lies in shells that aren't named, such as most elements' outer s, or in no orbital, as between the atoms. Most metals' empty p shells aren't projected on, so their neighbours' counts and shares take in part of that weight.", "The d shell of La is wide enough to take in part of the neighbours' states, so its weight in the filled states and at the Fermi level can be too high.", "The f shell of La is empty in the free atom, so its count is mixed in from other states, and its weight in the filled states and at the Fermi level depends much on the projection."], "caution": "The crystal's structure or ground state is in some doubt; see the notes after the results.", "values": {"filled_shells": {"La 5d": {"electrons_per_atom": 2.2, "centre_eV": -2.77, "lower_mark_eV": null, "upper_mark_eV": -0.4}, "La 4f": {"electrons_per_atom": 0.2, "centre_eV": -1.99, "lower_mark_eV": -5.2, "upper_mark_eV": -0.3}, "Rh 4d": {"electrons_per_atom": 8.3, "centre_eV": -2.9, "lower_mark_eV": -5.2, "upper_mark_eV": -1.1}, "As 4s": {"electrons_per_atom": 1.5, "centre_eV": -11.86, "lower_mark_eV": -12.7, "upper_mark_eV": -7.2}, "As 4p": {"electrons_per_atom": 3.4, "centre_eV": -4.2, "lower_mark_eV": -6.1, "upper_mark_eV": -1.0}}, "states_at_the_fermi_level_per_eV_per_atom": 0.52, "mean_states_per_eV_per_atom_in_ranges_from_the_fermi_level": {"−1.5 to 0 eV": 0.61, "−0.3 to 0 eV": 0.58, "0 to 0.3 eV": 0.54, "0 to 1.5 eV": 0.42}, "shares_at_the_fermi_level_percent": {"Rh 4d": 43, "As 4p": 24, "La 5d": 21, "La 4f": 4, "As 4s": 3, "the rest": 5}, "states_at_the_fermi_level_per_eV_per_atom_of_its_element": {"La 5d": 0.54, "La 4f": 0.097, "Rh 4d": 0.56, "As 4s": 0.038, "As 4p": 0.31}}, "structure": {"origin_choice": 2, "cell": {"a": 4.348, "c": 9.859}, "sites": [["La", "2c", 0.25, 0.25, 0.2553], ["Rh", "2a", 0.75, 0.25, 0], ["Rh", "2c", 0.25, 0.25, 0.6156], ["As", "2b", 0.75, 0.25, 0.5], ["As", "2c", 0.25, 0.25, 0.8662]], "relaxed_in": "r²SCAN", "starting_structure": "a calculated one from the Materials Project"}, "ground_state": {"method": "r²SCAN", "program": "our DFT code", "energy_above_hull_meV_per_atom": 0, "magnetic_order": "antiferromagnetic", "kind_of_order_is_decided_in_this_method": false}, "notes_on_the_results": {"notes": ["Part of La 5d lies far down, among the s bands, which pull its lower mark down to −8.8 eV, so that isn't given as a value.", "Within 1.5 eV of the Fermi level the density of states, per eV and atom and averaged over about 0.1 eV, is highest (0.92) at the lower end of that range. Within 1.5 eV of the Fermi level it is lowest (0.32) at +0.85 eV.", "The remaining notes are on the crystal's structure and ground state.", "The magnetic order is undecided, since the lowest states are too close to rank with confidence. DFT often gives a metal weak moments that the real one lacks, so this one's may not be real.", "The ground state leaves out spin–orbit coupling, which is strong on Rh, and can change or remove the moments, and with them the order and any gap."]}, "run_times": {"this_property": ["Our DFT code, r²SCAN single point with density of states (20 atoms, 192 k-points, 900-point k-mesh for the density of states, spin-polarised): 69 s on 16 vCPUs (AMD EPYC)."]}}